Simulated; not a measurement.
{"formula": "Ca2ScVO6", "space_group": "P2_1/c", "property": "effective masses", "method": {"name": "r²SCAN without spin–orbit coupling or phonons, as the bare bands' conductivity masses, averaged over each edge's carriers at 300 K", "program": "The DFT code and BoltzTraP2 26.3.1", "known_error": "We have no test on bands as narrow as its holes', whose masses depend strongly on the functional, and whose real carriers often hop as small polarons, while in our tests the electrons' masses of 12 semiconductors were 8% off HSE06's."}, "notes": ["A carrier's mass is the harmonic mean over directions.", "The distance to the next band is the least at one k-point, among the states within 0.1 eV of the edge.", "The remaining notes are on the crystal's structure and ground state.", "In our tests on thirteen oxides of pentavalent V, the gap in r²SCAN was from 13% narrower than the measured one to 30% wider, and more often wider."], "structure": {"cell": {"a": 5.381, "b": 5.513, "c": 9.353, "beta": 124.89}, "sites": [["Ca", "4e", 0.2607, 0.0487, 0.7495], ["Sc", "2a", 0, 0, 0], ["V", "2d", 0.5, 0, 0.5], ["O", "4e", 0.1796, 0.024, 0.2638], ["O", "4e", 0.2626, 0.6943, 0.0427], ["O", "4e", 0.3545, 0.2199, 0.0462]], "relaxed_in": "r²SCAN", "starting_structure": "a calculated one from the Alexandria database"}, "values": {"electron_mass_mₑ": 1.3, "electron_masses_by_direction_mₑ": {"along b": 1.2, "at 19° from c": 1.3, "at 19° from the normal to the bc plane": 1.4}, "electron_density_of_states_mass_mₑ": 2.6, "effective_density_of_conduction_states_at_300_K_per_cm3": 1.1e+20, "conduction_bottom_at": "Γ", "distance_to_the_next_conduction_band_eV": 0.0, "hole_mass_mₑ": 4.8, "hole_masses_by_direction_mₑ": {"at 12° from a": 3.9, "at 12° from the normal to the ab plane": 4.9, "along b": 5.9}, "hole_density_of_states_mass_mₑ": 11, "effective_density_of_valence_states_at_300_K_per_cm3": 8.7e+20, "valence_top_at": "Γ", "distance_to_the_next_valence_band_eV": 0.0}, "ground_state": {"method": "r²SCAN", "program": "dft", "energy_above_hull_meV_per_atom": 59, "magnetic_order": "none"}, "run_times": {"this_property": ["r²SCAN single point with band energies, 6 runs (20 atoms, 36 k-points): from 8 s (bands at 39 k-points) to 38 s (bands at 320 k-points) on 16 vCPUs (AMD EPYC), summing to 2.3 min.", "BoltzTraP2, band interpolation and Boltzmann transport (20 atoms, 14 bands, 638 irreducible k-points): 47 s on 4 vCPUs (AMD EPYC).", "Together these used 40 vCPU-minutes."]}}